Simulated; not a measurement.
{"formula": "KInBr3", "space_group": "P-3", "property": "refractive index and optical absorption", "method": {"name": "r²SCAN+rVV10 by independent particles, moved to HSE06's gap, without excitons, local fields, phonons or spin–orbit coupling", "program": "dft", "known_error": "In our tests on 54 crystals with direct gaps over 1.2 eV, it missed the refractive index measured below the gap by 3% on average, while Abbe numbers were about a quarter too high, and absorption near the edge was often only half the measured."}, "notes": ["The onsets share the error of HSE06's gap. In our tests on 31 oxides and halides of Zn, Cd, Ga, In, Ge, Sn or Sb, HSE06's gap was nearly always narrower than the measured one, by 0.55 eV on average.", "The remaining notes are on the crystal's structure and ground state.", "The gap of a halide in r²SCAN+rVV10 is typically 25 to 35% too narrow, by our tests."], "values": {"refractive_index_at_long_wavelengths": 1.91, "electronic_permittivity": 3.64, "refractive_index_at_589_nm": 1.99, "refractive_index_at_589_nm_by_polarisation": {"across c": 1.94, "along c": 2.08}, "birefringence_at_long_wavelengths": 0.081, "birefringence_at_589_nm": 0.137, "abbe_number": 15, "onset_of_direct_absorption_at_1_per_μm_eV": 3.39, "onset_above_band_gap_eV": 0.06, "onset_of_direct_absorption_at_10_per_μm_eV": 3.77, "direct_absorption_at_589_nm_per_μm": 0, "efficiency_of_an_ideal_solar_cell_0.5_μm_thick_by_direct_absorption_percent": 1.7}, "structure": {"cell": {"a": 8.469, "c": 10.733}, "sites": [["K", "2c", 0, 0, 0.2379], ["K", "2d", "1/3", "2/3", 0.3714], ["In", "2d", "1/3", "2/3", 0.7428], ["In", "2d", "1/3", "2/3", 0.997], ["Br", "6g", 0.086, 0.3898, 0.1243], ["Br", "6g", 0.0956, 0.3811, 0.6193]], "relaxed_in": "r²SCAN+rVV10", "starting_structure": "a calculated one from the Materials Project"}, "ground_state": {"method": "r²SCAN+rVV10", "program": "dft", "energy_above_hull_meV_per_atom": 0, "magnetic_order": "none"}, "notes_on_the_results": {"notes": ["Every transition is moved up by 0.55 eV, which makes the least direct gap 3.38 eV, as in HSE06. The band gap in HSE06 is 3.32 eV, and without phonons nothing is absorbed between the two.", "The transition across r²SCAN+rVV10's least direct gap, at A, is allowed: its Kane energy 2|p|²/m is 1.93 eV, as a mean over polarisations (0.00 across c and 5.8 along c).", "Some polarisation reaches 1 per μm at 3.38 eV, and at 3.77 eV all of them do, a spread of 0.39 eV. By axis, it is first reached at 3.77 eV across c and 3.38 eV along c.", "Up to 10 eV, the mean ε₂, smoothed, has peaks of 3.8 at 4.0 eV, 1.5 at 4.7 eV, 4.1 at 6.0 eV and 4.4 at 9.1 eV."]}, "run_times": {"this_property": ["HSE06 single point with band energies (20 atoms, 18 k-points, bands at 2 k-points): 31 s on 32 vCPUs (AMD EPYC).", "r²SCAN+rVV10 single point with independent-particle optics, 2 runs (20 atoms, 24 k-points): 37 s (1 k-point for the optics, 47 empty bands) and 12 min (115 empty bands) on 4 vCPUs (AMD EPYC).", "Together these used 68 vCPU-minutes."]}}